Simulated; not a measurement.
{"formula": "Na4PuMo4O16", "space_group": "I4_1/a", "property": "electric field gradients and quadrupole couplings", "method": {"name": "r²SCAN+U (U = 1 eV on Pu and 2.7 eV on Mo)", "program": "dft", "known_error": "In our tests on 74 crystals, none a known magnet or with a U, 83 quadrupole couplings lay typically 10% from the measured ones, but small ones can be far off, and in four salts with nearly degenerate d orbitals Fe's Mössbauer splittings were mostly 1.6 to 3 times too large."}, "notes": ["The gradients are for atoms at rest. Vzz is the tensor's principal value of largest size. A coupling is the size of eQVzz/h, for the isotope's tabulated quadrupole moment Q (Stone, IAEA, INDC(NDS)-0833, 2021). A site's number counts its element's sites in the structure's order.", "Spin–orbit coupling is left out, which can move the gradients at and beside Pu. In our tests it moved some heavy elements' by next to nothing, and Bi's in Bi₂Se₃ by over half.", "The remaining notes are on the crystal's structure and ground state.", "r²SCAN+U can choose the wrong magnetic order, or give one to a crystal that really has none."], "caution": "Some of these results are doubtful; see the notes after them.", "values": {"sites": {"Na": {"Vzz_1e21_V_per_m2": 1.05, "asymmetry": 0.46, "isotope": "23Na", "quadrupole_coupling_size_MHz": 2.64, "highest_NQR_line_MHz": 1.37}, "Pu": {"Vzz_1e21_V_per_m2": null}, "Mo": {"Vzz_1e21_V_per_m2": 3.98, "asymmetry": 0.98, "isotope": "95Mo", "quadrupole_coupling_size_MHz": 2.12, "highest_NQR_line_MHz": 0.562}, "O1": {"Vzz_1e21_V_per_m2": -1.64, "asymmetry": 0.8, "isotope": "17O", "quadrupole_coupling_size_MHz": 1.02, "highest_NQR_line_MHz": 0.278}, "O2": {"Vzz_1e21_V_per_m2": 3.51, "asymmetry": 0.38, "isotope": "17O", "quadrupole_coupling_size_MHz": 2.17, "highest_NQR_line_MHz": 0.634}, "O3": {"Vzz_1e21_V_per_m2": 3.59, "asymmetry": 0.39, "isotope": "17O", "quadrupole_coupling_size_MHz": 2.23, "highest_NQR_line_MHz": 0.649}, "O4": {"Vzz_1e21_V_per_m2": -1.82, "asymmetry": 0.66, "isotope": "17O", "quadrupole_coupling_size_MHz": 1.12, "highest_NQR_line_MHz": 0.315}}}, "structure": {"origin_choice": 2, "cell": {"a": 11.335, "c": 11.656}, "sites": [["Na", "16f", 0.1169, 0.0299, 0.3459], ["Pu", "4a", 0, 0.25, 0.125], ["Mo", "16f", 0.0895, 0.0678, 0.8717], ["O", "16f", 0.0406, 0.406, 0.7981], ["O", "16f", 0.0603, 0.364, 0.2814], ["O", "16f", 0.0842, 0.4253, 0.0557], ["O", "16f", 0.1793, 0.4567, 0.475]], "relaxed_in": "r²SCAN+U (U = 1 eV on Pu and 2.7 eV on Mo)", "starting_structure": "a calculated one from the Materials Project"}, "ground_state": {"method": "r²SCAN+U", "program": "dft", "energy_above_hull_meV_per_atom": 0, "magnetic_order": "ferromagnetic", "kind_of_order_is_decided_in_this_method": false}, "notes_on_the_results": {"notes": ["In 10²¹ V/m², Vzz comes out as −22.6 (asymmetry 0.58) at Pu. That isn't given as a value, since the f shell may be partly filled, and this calculation can't be relied on for which of its orbitals are filled.", "The gradients are those of the magnetic state, whose order, uneven filling of the orbitals or slight distortion can give a site a gradient or an asymmetry that the structure's symmetry forbids. Where it makes a site's atoms differ, the largest is given. Vzz runs from +0.98 to +1.05 at Na, from +3.85 to +3.98 at Mo, from +3.10 to +3.59 at O3 and from −1.82 to −1.76 at O4. An NQR line leaves out the hyperfine field of that order, which would split it.", "Where the asymmetry is near 1, Vzz's sign and axis say little.", "The remaining notes are on the crystal's structure and ground state.", "The ground state's moments on plutonium are the spins alone, without the orbital moments that spin–orbit coupling brings. The real moments on plutonium, and their order, may be quite different, or they may vanish.", "The magnetic order is undecided, since the lowest states are too close to rank with confidence.", "The gap depends on the order: in r²SCAN+U and on the same k-points, another state, with opposed spins and no net moment, has a gap that is 0.08 eV wider.", "An order of the f orbitals strains the crystal by up to 0.7% and shifts atoms by up to 0.04 Å, which is averaged out in the structure that is given.", "The electrons with a U may settle in several states, and this is the lowest that a search found in this cell."]}, "run_times": {"this_property": ["r²SCAN+U single point with electric field gradients (50 atoms, 4×4×4 k-mesh, spin-polarised): 2.5 min on 16 vCPUs (AMD EPYC)."]}}